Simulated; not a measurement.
{"formula": "ScMgPd4In2", "space_group": "R-3m", "property": "Bader charges", "method": {"name": "r²SCAN, with Bader's analysis of the density", "program": "our DFT code", "known_error": "In our tests on over 100 crystals, our DFT code's and VASP's mean charges of an element differed by 0.01 e in the median, and by about 0.3 e at most, in perchlorates, where our DFT code's match a calculation with all the electrons."}, "notes": ["A Bader charge is not an oxidation state: in a salt it's usually smaller, and in an alloy it also counts how the atoms share the space.", "Our own script averages the atoms' charges, and gives any maximum of the density on a bond between two like atoms of a non-metal or metalloid to those atoms.", "Electrons between the atoms, as in an electride, count as an atom's unless the density has a maximum there."], "values": {"mean_charges_e": {"Sc": 1.64, "Mg": 1.61, "Pd": -1.0, "In": 0.37}, "mean_basin_volumes_Å3": {"Sc": 10.3, "Mg": 5.7, "Pd": 21.3, "In": 17.6}}, "structure": {"cell": {"a": 4.601, "c": 22.301}, "sites": [["Sc", "3a", 0, 0, 0], ["Mg", "3b", 0, 0, 0.5], ["Pd", "6c", 0, 0, 0.1239], ["Pd", "6c", 0, 0, 0.3754], ["In", "6c", 0, 0, 0.249]], "relaxed_in": "r²SCAN", "starting_structure": "a calculated one from the Alexandria database"}, "ground_state": {"method": "r²SCAN", "program": "our DFT code", "energy_above_hull_meV_per_atom": 3, "magnetic_order": "none"}, "run_times": {"this_property": ["Our DFT code, r²SCAN single point with Bader charges (8 atoms, 864 k-points): 27 s on 4 vCPUs (AMD EPYC)."]}}